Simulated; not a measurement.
{"formula": "MnFeRhGa", "space_group": "P-4m2", "property": "plasma frequency and Fermi velocity", "method": {"name": "r²SCAN", "program": "The DFT code and BoltzTraP2 26.3.1", "known_error": "In our tests on 28 metals, its plasma frequencies missed the measured ones by 13% in the median and were mostly too high, most of all in the magnets Fe and FeSn, at 1.7 and 2.6 times the measured."}, "notes": ["BoltzTraP2 interpolated the bands from 192 irreducible k-points. The sums over the Fermi surface are at 300 K, without spin–orbit coupling. The plasma frequency is Drude's, unscreened. All electrons are taken to have one mean free path λ, which isn't calculated. Correlations that make electrons heavier are left out.", "These are the figures of the magnetic order that is given, and can change much with that order.", "The remaining notes are on the crystal's structure and ground state.", "r²SCAN puts the magnetic metals Cr, Fe and Co too low in energy beside many of their compounds, so one that has been made can seem unstable, most of all where that element is among its competing phases.", "r²SCAN can give a metal moments that are too large, or that the real one lacks, and can choose the wrong order."], "structure": {"cell": {"a": 3.979, "c": 6.704}, "sites": [["Mn", "1a", 0, 0, 0], ["Mn", "1c", 0.5, 0.5, 0.5], ["Fe", "2g", 0, 0.5, 0.2445], ["Rh", "2g", 0, 0.5, 0.7461], ["Ga", "1b", 0.5, 0.5, 0], ["Ga", "1d", 0, 0, 0.5]], "relaxed_in": "r²SCAN", "starting_structure": "a calculated one from the Alexandria database"}, "values": {"plasma_frequency_eV": 2.92, "rms_fermi_velocity_1e5_m_per_s": 2.67, "resistivity_times_mean_free_path_1e-16_ohm_m2": 21.7, "lowest_plasma_frequency_eV": 2.61, "highest_plasma_frequency_eV": 3.06, "resistivity_times_mean_free_path_along_best_axis_1e-16_ohm_m2": 18.8, "resistivity_times_mean_free_path_along_worst_axis_1e-16_ohm_m2": 31.7, "spin_polarisation_of_current_percent": 30}, "ground_state": {"method": "r²SCAN", "program": "dft", "energy_above_hull_meV_per_atom": 104, "magnetic_order": "ferrimagnetic"}, "notes_on_the_results": {"notes": ["The plasma frequency is 3.06 eV in the ab plane and 2.61 along c, with a root mean square of 2.92.", "The resistivity times λ is 18.8 × 10⁻¹⁶ Ω m² in the ab plane and 31.7 along c, with a harmonic mean of 21.7.", "The mean plasma frequency is 2.35 eV for the majority spin and 1.73 eV for the minority spin, which add in squares. In these sums the two spins have 0.11 and 0.49 states per eV and atom, with root-mean-square velocities of 4.95 and 1.76 × 10⁵ m/s. With one relaxation time, the current's spin polarisation is 30%, in favour of the majority spin.", "The remaining notes are on the crystal's structure and ground state.", "The crystal's structure is within 0.1 Å of space group I-4m2.", "The crystal's relaxation began in space group F-43m with 4 atoms in the primitive cell, and didn't keep that symmetry."]}, "run_times": {"this_property": ["r²SCAN single point with band energies, 3 runs (8 atoms, 810 k-points, spin-polarised): from 23 s (bands at 75 k-points) to 79 s (bands at 320 k-points) on 16 vCPUs (Intel Xeon), summing to 2.2 min.", "BoltzTraP2, band interpolation and Boltzmann transport, 2 runs (8 atoms): 10 s (14 bands, 75 irreducible k-points) and 12 s (15 bands, 192 irreducible k-points) on 4 vCPUs (AMD EPYC).", "Together these used 37 vCPU-minutes."]}}